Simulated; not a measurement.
{"series": "the O vacancy in a stack of Al₂O₃ on 4H-SiC(0001), by its depth at interface 2, the C face, (000-1), of 4H-SiC under Al₂O₃", "what_changes": "its depth, and with it the local bonds and strain, and the potential of any built-in field, which in a glass is an accident of this small cell", "about": "These values are gathered from the members' own records, and the series may have further members that aren't given here. A pair of members is compared in the methods that have both. The methods disagree on it if two put it in opposite orders, each by more than any stated margin, and it's otherwise too close to tell if one is within that margin. Signs are counted likewise. A percentage is null where the mean size is within the margin. Agreement between methods doesn't show that they're right.", "quantities": [{"quantity": "the level +2/+1, in eV over the valence edge of 4H-SiC", "methods_and_checks": ["Plane-wave PAW DFT, with waves that fade out about a cutoff of 510 eV and end at 561, the one k-point (¼, ¼, ¼) and 0.01 eV of Gaussian smearing. The meta-GGA r²SCAN and the screened hybrid HSE06 each relaxed all the atoms, at a fixed lattice. Each cell is a periodic stack of 200 to 350 atoms or so, and a charge's images are corrected for in a model of layered dielectrics. Each charge has the lowest form that a search found near that site with the charge kept at the defect. Where a level lies outside the stack's gap, one of its charges is only metastable, and may lie several eV over a form that gives its carrier to the bands. A layer's band edges are calculated apart, in the same functional on a k-mesh, and lined up by the potential at its inner atoms. They are the bulk material's, and lack a thin layer's confinement, though a monolayer's are those of the lone sheet. A crystal's have r²SCAN's shift from spin–orbit coupling, which nothing else has, and a glass's lie in the tails of its bands. Against 10 measured levels of dangling bonds at Si and SiC under SiO₂, HSE06 was 0.58 eV off on average (28% of the gap). That failed our check, as it did no better between like cases than predicting no change. On Si its +1/0 levels were on average 0.31 eV too low (28%), and its 0/−1 levels 0.13 eV too high (12%). On SiC those of a C adatom over a second-layer C, which may not be the measured centre, were 2.01 eV too high (62%). On the hollow site, which was tried afterwards, its +1/0 level was 0.43 eV too low (13%), and its 0/−1 level 0.92 eV too high (28%). Against 46 measured levels of main-group defects in bulk crystals, placed in the middle of such stacks' channels, HSE06 gave a value for 43, and was 0.13 eV off on average (7% of the gap). That missed our marks, but beat predicting no change between like cases. Against 24 measured levels of transition metals placed likewise, HSE06 was 0.18 eV off on average (13% of the gap). That passed our check. Against 9 measured levels in insulators, which are less surely assigned, HSE06 gave a value for 7, and was 0.54 eV off on average (8% of the insulator's calculated gap), mostly too low. That missed our marks, but beat predicting no change between like cases. Against 36 measured valence offsets at insulators, HSE06 was 0.73 eV off on average (36% of their size), mostly too low. That missed our marks, but beat predicting no change between like cases. HSE06's isotropic hyperfine couplings were a median of 22% from 9 measured ones. That missed our marks, but beat predicting no change between like cases. On Al₂O₃ on 4H-SiC(0001): The disorder of so small a cell leaves a built-in field of about 0.9 V/nm in the film, in HSE06, which shifts its levels with depth. No vacancy was annealed. An ionic glass can close up around an ionised one, so charge +2 may reach lower forms, which would raise its levels. In two bulk cells of amorphous IGZO, anneals gained 0.5 to 0.9 eV, though much of that may have been the glass's own ageing."], "members": [{"member": "5.3 Å into the amorphous Al₂O₃ from interface 2, the C face, (000-1), of 4H-SiC under Al₂O₃ (at O250, which was bonded to three Al)", "note": "In HSE06 these two charges are never the lowest together. A cell of twice the area moves HSE06's energy of charge 0 by -0.17 eV, so the values aren't converged to better than that.", "HSE06": 2.67, "HISS": 3.01, "TASK": 2.38, "r²SCAN": 2.17}, {"member": "4.3 Å into the amorphous Al₂O₃ from interface 2, the C face, (000-1), of 4H-SiC under Al₂O₃ (at O212, which was bonded to three Al)", "note": "In HSE06 these two charges are never the lowest together. A cell of twice the area moves HSE06's energy of charge +2 by -0.22 eV, so the values aren't converged to better than that.", "HSE06": 1.58, "HISS": 1.95, "TASK": 1.15, "r²SCAN": 1.02}, {"member": "3.1 Å into the amorphous Al₂O₃ from interface 2, the C face, (000-1), of 4H-SiC under Al₂O₃ (at O282, which was bonded to three Al)", "note": "In r²SCAN charge 0 lies 1.83 eV lower, by its relaxation alone, once the defect has moved to a site nearby, which isn't counted here.", "HSE06": 1.03, "HISS": 1.34, "TASK": 0.75, "r²SCAN": 0.54}, {"member": "2.2 Å into the amorphous Al₂O₃ from interface 2, the C face, (000-1), of 4H-SiC under Al₂O₃ (at O178, which was bonded to three Al)", "note": "In HSE06 these two charges are never the lowest together. In HSE06 these atoms have left their sites in the clean stack, by up to 1.7 Å: in charge +2 and +1, Al183. The energies and levels of such a charge include that rearrangement. In a cell of twice the area, charge +2 relaxed to other bonds, which is part of its change there.", "HSE06": 1.75, "HISS": 2.08, "TASK": 1.5, "r²SCAN": 1.29}, {"member": "1.8 Å into the amorphous Al₂O₃ from interface 2, the C face, (000-1), of 4H-SiC under Al₂O₃ (at O206, which was bonded to three Al)", "note": "In HSE06 these atoms have left their sites in the clean stack, by up to 1.5 Å: in charge +2, Al246. The energies and levels of such a charge include that rearrangement. In charge +2 the atoms ended in different forms in HSE06 and r²SCAN, so part of their difference is one of structure. A cell of twice the area moves HSE06's energy of charge +2 by -0.19 eV and −2 by -0.17 eV, so the values aren't converged to better than that. In a cell of twice the area, charge +2 relaxed to other bonds, which is part of its change there.", "HSE06": 0.93, "HISS": 1.22, "TASK": 0.54, "r²SCAN": 0.36}, {"member": "0.5 Å into the amorphous Al₂O₃ from interface 2, the C face, (000-1), of 4H-SiC under Al₂O₃ (at O166, which was bonded to one Al and one C)", "note": "In HSE06's charge −1 the stack has rebonded well beyond the defect, and an atom over 5 Å away has moved by over 1 Å. Its energy and levels include that rearrangement. A cell of twice the area moves HSE06's energy of charge −1 by -0.20 eV and −2 by -0.19 eV, so the values aren't converged to better than that.", "HSE06": -0.34, "HISS": -0.32}], "agreement": {"margin": 0.05, "HISS against HSE06": {"on_each_member's_sign": {"agree": 6, "disagree": 0}, "on_each_pair's_order": {"agree": 15, "disagree": 0}, "mean_difference": 0.277, "mean_absolute_difference_as_percent_of_the_mean_size": 20.0, "mean_absolute_difference_in_changes_between_members_as_percent_of_their_mean_size": 10.6}, "TASK against HSE06": {"on_each_member's_sign": {"agree": 5, "disagree": 0}, "on_each_pair's_order": {"agree": 10, "disagree": 0}, "mean_difference": -0.328, "mean_absolute_difference_as_percent_of_the_mean_size": 20.6, "mean_absolute_difference_in_changes_between_members_as_percent_of_their_mean_size": 11.2}, "r²SCAN against HSE06": {"on_each_member's_sign": {"agree": 5, "disagree": 0}, "on_each_pair's_order": {"agree": 10, "disagree": 0}, "mean_difference": -0.516, "mean_absolute_difference_as_percent_of_the_mean_size": 32.4, "mean_absolute_difference_in_changes_between_members_as_percent_of_their_mean_size": 6.9}}}, {"quantity": "the level +2/0, in eV over the valence edge of 4H-SiC", "methods_and_checks": ["Plane-wave PAW DFT, with waves that fade out about a cutoff of 510 eV and end at 561, the one k-point (¼, ¼, ¼) and 0.01 eV of Gaussian smearing. The meta-GGA r²SCAN and the screened hybrid HSE06 each relaxed all the atoms, at a fixed lattice. Each cell is a periodic stack of 200 to 350 atoms or so, and a charge's images are corrected for in a model of layered dielectrics. Each charge has the lowest form that a search found near that site with the charge kept at the defect. Where a level lies outside the stack's gap, one of its charges is only metastable, and may lie several eV over a form that gives its carrier to the bands. A layer's band edges are calculated apart, in the same functional on a k-mesh, and lined up by the potential at its inner atoms. They are the bulk material's, and lack a thin layer's confinement, though a monolayer's are those of the lone sheet. A crystal's have r²SCAN's shift from spin–orbit coupling, which nothing else has, and a glass's lie in the tails of its bands. Against 10 measured levels of dangling bonds at Si and SiC under SiO₂, HSE06 was 0.58 eV off on average (28% of the gap). That failed our check, as it did no better between like cases than predicting no change. On Si its +1/0 levels were on average 0.31 eV too low (28%), and its 0/−1 levels 0.13 eV too high (12%). On SiC those of a C adatom over a second-layer C, which may not be the measured centre, were 2.01 eV too high (62%). On the hollow site, which was tried afterwards, its +1/0 level was 0.43 eV too low (13%), and its 0/−1 level 0.92 eV too high (28%). Against 46 measured levels of main-group defects in bulk crystals, placed in the middle of such stacks' channels, HSE06 gave a value for 43, and was 0.13 eV off on average (7% of the gap). That missed our marks, but beat predicting no change between like cases. Against 24 measured levels of transition metals placed likewise, HSE06 was 0.18 eV off on average (13% of the gap). That passed our check. Against 9 measured levels in insulators, which are less surely assigned, HSE06 gave a value for 7, and was 0.54 eV off on average (8% of the insulator's calculated gap), mostly too low. That missed our marks, but beat predicting no change between like cases. Against 36 measured valence offsets at insulators, HSE06 was 0.73 eV off on average (36% of their size), mostly too low. That missed our marks, but beat predicting no change between like cases. HSE06's isotropic hyperfine couplings were a median of 22% from 9 measured ones. That missed our marks, but beat predicting no change between like cases. On Al₂O₃ on 4H-SiC(0001): The disorder of so small a cell leaves a built-in field of about 0.9 V/nm in the film, in HSE06, which shifts its levels with depth. No vacancy was annealed. An ionic glass can close up around an ionised one, so charge +2 may reach lower forms, which would raise its levels. In two bulk cells of amorphous IGZO, anneals gained 0.5 to 0.9 eV, though much of that may have been the glass's own ageing."], "members": [{"member": "5.3 Å into the amorphous Al₂O₃ from interface 2, the C face, (000-1), of 4H-SiC under Al₂O₃ (at O250, which was bonded to three Al)", "note": "A cell of twice the area moves HSE06's energy of charge 0 by -0.17 eV, so the values aren't converged to better than that.", "HSE06": 2.2, "HISS": 2.55, "TASK": 2.05, "r²SCAN": 1.78}, {"member": "4.3 Å into the amorphous Al₂O₃ from interface 2, the C face, (000-1), of 4H-SiC under Al₂O₃ (at O212, which was bonded to three Al)", "note": "A cell of twice the area moves HSE06's energy of charge +2 by -0.22 eV, so the values aren't converged to better than that.", "HSE06": 1.52, "HISS": 1.92, "TASK": 1.25, "r²SCAN": 1.08}, {"member": "2.2 Å into the amorphous Al₂O₃ from interface 2, the C face, (000-1), of 4H-SiC under Al₂O₃ (at O178, which was bonded to three Al)", "note": "In HSE06 these atoms have left their sites in the clean stack, by up to 1.7 Å: in charge +2 and +1, Al183. The energies and levels of such a charge include that rearrangement. In a cell of twice the area, charge +2 relaxed to other bonds, which is part of its change there.", "HSE06": 1.74, "HISS": 2.12, "TASK": 1.49, "r²SCAN": 1.33}], "agreement": {"margin": 0.05, "HISS against HSE06": {"on_each_member's_sign": {"agree": 3, "disagree": 0}, "on_each_pair's_order": {"agree": 3, "disagree": 0}, "mean_difference": 0.377, "mean_absolute_difference_as_percent_of_the_mean_size": 20.7, "mean_absolute_difference_in_changes_between_members_as_percent_of_their_mean_size": 7.4}, "TASK against HSE06": {"on_each_member's_sign": {"agree": 3, "disagree": 0}, "on_each_pair's_order": {"agree": 3, "disagree": 0}, "mean_difference": -0.223, "mean_absolute_difference_as_percent_of_the_mean_size": 12.3, "mean_absolute_difference_in_changes_between_members_as_percent_of_their_mean_size": 17.6}, "r²SCAN against HSE06": {"on_each_member's_sign": {"agree": 3, "disagree": 0}, "on_each_pair's_order": {"agree": 3, "disagree": 0}, "mean_difference": -0.423, "mean_absolute_difference_as_percent_of_the_mean_size": 23.3, "mean_absolute_difference_in_changes_between_members_as_percent_of_their_mean_size": 4.4}}}, {"quantity": "the level +1/0, in eV over the valence edge of 4H-SiC", "methods_and_checks": ["Plane-wave PAW DFT, with waves that fade out about a cutoff of 510 eV and end at 561, the one k-point (¼, ¼, ¼) and 0.01 eV of Gaussian smearing. The meta-GGA r²SCAN and the screened hybrid HSE06 each relaxed all the atoms, at a fixed lattice. Each cell is a periodic stack of 200 to 350 atoms or so, and a charge's images are corrected for in a model of layered dielectrics. Each charge has the lowest form that a search found near that site with the charge kept at the defect. Where a level lies outside the stack's gap, one of its charges is only metastable, and may lie several eV over a form that gives its carrier to the bands. A layer's band edges are calculated apart, in the same functional on a k-mesh, and lined up by the potential at its inner atoms. They are the bulk material's, and lack a thin layer's confinement, though a monolayer's are those of the lone sheet. A crystal's have r²SCAN's shift from spin–orbit coupling, which nothing else has, and a glass's lie in the tails of its bands. Against 10 measured levels of dangling bonds at Si and SiC under SiO₂, HSE06 was 0.58 eV off on average (28% of the gap). That failed our check, as it did no better between like cases than predicting no change. On Si its +1/0 levels were on average 0.31 eV too low (28%), and its 0/−1 levels 0.13 eV too high (12%). On SiC those of a C adatom over a second-layer C, which may not be the measured centre, were 2.01 eV too high (62%). On the hollow site, which was tried afterwards, its +1/0 level was 0.43 eV too low (13%), and its 0/−1 level 0.92 eV too high (28%). Against 46 measured levels of main-group defects in bulk crystals, placed in the middle of such stacks' channels, HSE06 gave a value for 43, and was 0.13 eV off on average (7% of the gap). That missed our marks, but beat predicting no change between like cases. Against 24 measured levels of transition metals placed likewise, HSE06 was 0.18 eV off on average (13% of the gap). That passed our check. Against 9 measured levels in insulators, which are less surely assigned, HSE06 gave a value for 7, and was 0.54 eV off on average (8% of the insulator's calculated gap), mostly too low. That missed our marks, but beat predicting no change between like cases. Against 36 measured valence offsets at insulators, HSE06 was 0.73 eV off on average (36% of their size), mostly too low. That missed our marks, but beat predicting no change between like cases. HSE06's isotropic hyperfine couplings were a median of 22% from 9 measured ones. That missed our marks, but beat predicting no change between like cases. On Al₂O₃ on 4H-SiC(0001): The disorder of so small a cell leaves a built-in field of about 0.9 V/nm in the film, in HSE06, which shifts its levels with depth. No vacancy was annealed. An ionic glass can close up around an ionised one, so charge +2 may reach lower forms, which would raise its levels. In two bulk cells of amorphous IGZO, anneals gained 0.5 to 0.9 eV, though much of that may have been the glass's own ageing."], "members": [{"member": "5.3 Å into the amorphous Al₂O₃ from interface 2, the C face, (000-1), of 4H-SiC under Al₂O₃ (at O250, which was bonded to three Al)", "note": "In HSE06 these two charges are never the lowest together. A cell of twice the area moves HSE06's energy of charge 0 by -0.17 eV, so the values aren't converged to better than that.", "HSE06": 1.72, "HISS": 2.09, "TASK": 1.72, "r²SCAN": 1.39}, {"member": "4.3 Å into the amorphous Al₂O₃ from interface 2, the C face, (000-1), of 4H-SiC under Al₂O₃ (at O212, which was bonded to three Al)", "note": "In HSE06 these two charges are never the lowest together. A cell of twice the area moves HSE06's energy of charge +2 by -0.22 eV, so the values aren't converged to better than that.", "HSE06": 1.47, "HISS": 1.89, "TASK": 1.36, "r²SCAN": 1.14}, {"member": "3.1 Å into the amorphous Al₂O₃ from interface 2, the C face, (000-1), of 4H-SiC under Al₂O₃ (at O282, which was bonded to three Al)", "note": "In r²SCAN charge 0 lies 1.83 eV lower, by its relaxation alone, once the defect has moved to a site nearby, which isn't counted here.", "HSE06": 1.53, "HISS": 1.96, "TASK": 1.43, "r²SCAN": 1.21}, {"member": "2.2 Å into the amorphous Al₂O₃ from interface 2, the C face, (000-1), of 4H-SiC under Al₂O₃ (at O178, which was bonded to three Al)", "note": "In HSE06 these two charges are never the lowest together. In HSE06 these atoms have left their sites in the clean stack, by up to 1.7 Å: in charge +2 and +1, Al183. The energies and levels of such a charge include that rearrangement. In a cell of twice the area, charge +2 relaxed to other bonds, which is part of its change there.", "HSE06": 1.74, "HISS": 2.16, "TASK": 1.48, "r²SCAN": 1.37}, {"member": "1.8 Å into the amorphous Al₂O₃ from interface 2, the C face, (000-1), of 4H-SiC under Al₂O₃ (at O206, which was bonded to three Al)", "note": "In HSE06 these atoms have left their sites in the clean stack, by up to 1.5 Å: in charge +2, Al246. The energies and levels of such a charge include that rearrangement. In charge +2 the atoms ended in different forms in HSE06 and r²SCAN, so part of their difference is one of structure. A cell of twice the area moves HSE06's energy of charge +2 by -0.19 eV and −2 by -0.17 eV, so the values aren't converged to better than that. In a cell of twice the area, charge +2 relaxed to other bonds, which is part of its change there.", "HSE06": 1.18, "HISS": 1.69, "TASK": 0.61, "r²SCAN": 0.75}, {"member": "0.5 Å into the amorphous Al₂O₃ from interface 2, the C face, (000-1), of 4H-SiC under Al₂O₃ (at O166, which was bonded to one Al and one C)", "note": "In HSE06's charge −1 the stack has rebonded well beyond the defect, and an atom over 5 Å away has moved by over 1 Å. Its energy and levels include that rearrangement. A cell of twice the area moves HSE06's energy of charge −1 by -0.20 eV and −2 by -0.19 eV, so the values aren't converged to better than that.", "HSE06": 0.03, "HISS": 0.46, "TASK": -0.48, "r²SCAN": -0.26}], "agreement": {"margin": 0.05, "HISS against HSE06": {"on_each_member's_sign": {"agree": 5, "disagree": 0, "too_close_to_tell": 1}, "on_each_pair's_order": {"agree": 14, "disagree": 0, "too_close_to_tell": 1}, "mean_difference": 0.43, "mean_absolute_difference_as_percent_of_the_mean_size": 33.6, "mean_absolute_difference_in_changes_between_members_as_percent_of_their_mean_size": 7.2}, "TASK against HSE06": {"on_each_member's_sign": {"agree": 5, "disagree": 0, "too_close_to_tell": 1}, "on_each_pair's_order": {"agree": 13, "disagree": 0, "too_close_to_tell": 2}, "mean_difference": -0.258, "mean_absolute_difference_as_percent_of_the_mean_size": 20.2, "mean_absolute_difference_in_changes_between_members_as_percent_of_their_mean_size": 41.3}, "r²SCAN against HSE06": {"on_each_member's_sign": {"agree": 5, "disagree": 0, "too_close_to_tell": 1}, "on_each_pair's_order": {"agree": 14, "disagree": 0, "too_close_to_tell": 1}, "mean_difference": -0.345, "mean_absolute_difference_as_percent_of_the_mean_size": 27.0, "mean_absolute_difference_in_changes_between_members_as_percent_of_their_mean_size": 8.3}}}, {"quantity": "the formation energy of charge +2, in eV, with atoms exchanged with their elements and the Fermi level at the valence edge of 4H-SiC", "methods_and_checks": ["Plane-wave PAW DFT, with waves that fade out about a cutoff of 510 eV and end at 561, the one k-point (¼, ¼, ¼) and 0.01 eV of Gaussian smearing. The meta-GGA r²SCAN and the screened hybrid HSE06 each relaxed all the atoms, at a fixed lattice. Each cell is a periodic stack of 200 to 350 atoms or so, and a charge's images are corrected for in a model of layered dielectrics. Each charge has the lowest form that a search found near that site with the charge kept at the defect. Where a level lies outside the stack's gap, one of its charges is only metastable, and may lie several eV over a form that gives its carrier to the bands. A layer's band edges are calculated apart, in the same functional on a k-mesh, and lined up by the potential at its inner atoms. They are the bulk material's, and lack a thin layer's confinement, though a monolayer's are those of the lone sheet. A crystal's have r²SCAN's shift from spin–orbit coupling, which nothing else has, and a glass's lie in the tails of its bands. Against 10 measured levels of dangling bonds at Si and SiC under SiO₂, HSE06 was 0.58 eV off on average (28% of the gap). That failed our check, as it did no better between like cases than predicting no change. On Si its +1/0 levels were on average 0.31 eV too low (28%), and its 0/−1 levels 0.13 eV too high (12%). On SiC those of a C adatom over a second-layer C, which may not be the measured centre, were 2.01 eV too high (62%). On the hollow site, which was tried afterwards, its +1/0 level was 0.43 eV too low (13%), and its 0/−1 level 0.92 eV too high (28%). Against 46 measured levels of main-group defects in bulk crystals, placed in the middle of such stacks' channels, HSE06 gave a value for 43, and was 0.13 eV off on average (7% of the gap). That missed our marks, but beat predicting no change between like cases. Against 24 measured levels of transition metals placed likewise, HSE06 was 0.18 eV off on average (13% of the gap). That passed our check. Against 9 measured levels in insulators, which are less surely assigned, HSE06 gave a value for 7, and was 0.54 eV off on average (8% of the insulator's calculated gap), mostly too low. That missed our marks, but beat predicting no change between like cases. Against 36 measured valence offsets at insulators, HSE06 was 0.73 eV off on average (36% of their size), mostly too low. That missed our marks, but beat predicting no change between like cases. HSE06's isotropic hyperfine couplings were a median of 22% from 9 measured ones. That missed our marks, but beat predicting no change between like cases. On Al₂O₃ on 4H-SiC(0001): The disorder of so small a cell leaves a built-in field of about 0.9 V/nm in the film, in HSE06, which shifts its levels with depth. No vacancy was annealed. An ionic glass can close up around an ionised one, so charge +2 may reach lower forms, which would raise its levels. In two bulk cells of amorphous IGZO, anneals gained 0.5 to 0.9 eV, though much of that may have been the glass's own ageing."], "members": [{"member": "5.3 Å into the amorphous Al₂O₃ from interface 2, the C face, (000-1), of 4H-SiC under Al₂O₃ (at O250, which was bonded to three Al)", "note": "A cell of twice the area moves HSE06's energy of charge 0 by -0.17 eV, so the values aren't converged to better than that.", "HSE06": 2.07, "HISS": 1.86, "r²SCAN": 3.19}, {"member": "4.3 Å into the amorphous Al₂O₃ from interface 2, the C face, (000-1), of 4H-SiC under Al₂O₃ (at O212, which was bonded to three Al)", "note": "A cell of twice the area moves HSE06's energy of charge +2 by -0.22 eV, so the values aren't converged to better than that.", "HSE06": 2.39, "HISS": 2.14, "r²SCAN": 3.58}, {"member": "3.1 Å into the amorphous Al₂O₃ from interface 2, the C face, (000-1), of 4H-SiC under Al₂O₃ (at O282, which was bonded to three Al)", "note": "In r²SCAN charge 0 lies 1.83 eV lower, by its relaxation alone, once the defect has moved to a site nearby, which isn't counted here.", "HSE06": 2.9, "HISS": 2.64, "r²SCAN": 4.04}, {"member": "2.2 Å into the amorphous Al₂O₃ from interface 2, the C face, (000-1), of 4H-SiC under Al₂O₃ (at O178, which was bonded to three Al)", "note": "In HSE06 these atoms have left their sites in the clean stack, by up to 1.7 Å: in charge +2 and +1, Al183. The energies and levels of such a charge include that rearrangement. In a cell of twice the area, charge +2 relaxed to other bonds, which is part of its change there.", "HSE06": 2.5, "HISS": 2.27, "r²SCAN": 3.66}, {"member": "1.8 Å into the amorphous Al₂O₃ from interface 2, the C face, (000-1), of 4H-SiC under Al₂O₃ (at O206, which was bonded to three Al)", "note": "In HSE06 these atoms have left their sites in the clean stack, by up to 1.5 Å: in charge +2, Al246. The energies and levels of such a charge include that rearrangement. In charge +2 the atoms ended in different forms in HSE06 and r²SCAN, so part of their difference is one of structure. A cell of twice the area moves HSE06's energy of charge +2 by -0.19 eV and −2 by -0.17 eV, so the values aren't converged to better than that. In a cell of twice the area, charge +2 relaxed to other bonds, which is part of its change there.", "HSE06": 3.97, "HISS": 3.7, "r²SCAN": 5.27}, {"member": "0.5 Å into the amorphous Al₂O₃ from interface 2, the C face, (000-1), of 4H-SiC under Al₂O₃ (at O166, which was bonded to one Al and one C)", "note": "In HSE06's charge −1 the stack has rebonded well beyond the defect, and an atom over 5 Å away has moved by over 1 Å. Its energy and levels include that rearrangement. A cell of twice the area moves HSE06's energy of charge −1 by -0.20 eV and −2 by -0.19 eV, so the values aren't converged to better than that.", "HSE06": 2.82, "HISS": 2.67}], "agreement": {"margin": 0.05, "all methods": {"on_each_member's_sign": {"agree": 6, "disagree": 0}, "on_each_pair's_order": {"agree": 14, "disagree": 0, "too_close_to_tell": 1}}, "HISS against HSE06": {"on_each_member's_sign": {"agree": 6, "disagree": 0}, "on_each_pair's_order": {"agree": 14, "disagree": 0, "too_close_to_tell": 1}, "mean_difference": -0.228, "mean_absolute_difference_as_percent_of_the_mean_size": 8.2, "mean_absolute_difference_in_changes_between_members_as_percent_of_their_mean_size": 6.8}, "r²SCAN against HSE06": {"on_each_member's_sign": {"agree": 5, "disagree": 0}, "on_each_pair's_order": {"agree": 10, "disagree": 0}, "mean_difference": 1.18, "mean_absolute_difference_as_percent_of_the_mean_size": 42.7, "mean_absolute_difference_in_changes_between_members_as_percent_of_their_mean_size": 9.5}}}, {"quantity": "the formation energy of charge +1, in eV, with atoms exchanged with their elements and the Fermi level at the valence edge of 4H-SiC", "methods_and_checks": ["Plane-wave PAW DFT, with waves that fade out about a cutoff of 510 eV and end at 561, the one k-point (¼, ¼, ¼) and 0.01 eV of Gaussian smearing. The meta-GGA r²SCAN and the screened hybrid HSE06 each relaxed all the atoms, at a fixed lattice. Each cell is a periodic stack of 200 to 350 atoms or so, and a charge's images are corrected for in a model of layered dielectrics. Each charge has the lowest form that a search found near that site with the charge kept at the defect. Where a level lies outside the stack's gap, one of its charges is only metastable, and may lie several eV over a form that gives its carrier to the bands. A layer's band edges are calculated apart, in the same functional on a k-mesh, and lined up by the potential at its inner atoms. They are the bulk material's, and lack a thin layer's confinement, though a monolayer's are those of the lone sheet. A crystal's have r²SCAN's shift from spin–orbit coupling, which nothing else has, and a glass's lie in the tails of its bands. Against 10 measured levels of dangling bonds at Si and SiC under SiO₂, HSE06 was 0.58 eV off on average (28% of the gap). That failed our check, as it did no better between like cases than predicting no change. On Si its +1/0 levels were on average 0.31 eV too low (28%), and its 0/−1 levels 0.13 eV too high (12%). On SiC those of a C adatom over a second-layer C, which may not be the measured centre, were 2.01 eV too high (62%). On the hollow site, which was tried afterwards, its +1/0 level was 0.43 eV too low (13%), and its 0/−1 level 0.92 eV too high (28%). Against 46 measured levels of main-group defects in bulk crystals, placed in the middle of such stacks' channels, HSE06 gave a value for 43, and was 0.13 eV off on average (7% of the gap). That missed our marks, but beat predicting no change between like cases. Against 24 measured levels of transition metals placed likewise, HSE06 was 0.18 eV off on average (13% of the gap). That passed our check. Against 9 measured levels in insulators, which are less surely assigned, HSE06 gave a value for 7, and was 0.54 eV off on average (8% of the insulator's calculated gap), mostly too low. That missed our marks, but beat predicting no change between like cases. Against 36 measured valence offsets at insulators, HSE06 was 0.73 eV off on average (36% of their size), mostly too low. That missed our marks, but beat predicting no change between like cases. HSE06's isotropic hyperfine couplings were a median of 22% from 9 measured ones. That missed our marks, but beat predicting no change between like cases. On Al₂O₃ on 4H-SiC(0001): The disorder of so small a cell leaves a built-in field of about 0.9 V/nm in the film, in HSE06, which shifts its levels with depth. No vacancy was annealed. An ionic glass can close up around an ionised one, so charge +2 may reach lower forms, which would raise its levels. In two bulk cells of amorphous IGZO, anneals gained 0.5 to 0.9 eV, though much of that may have been the glass's own ageing."], "members": [{"member": "5.3 Å into the amorphous Al₂O₃ from interface 2, the C face, (000-1), of 4H-SiC under Al₂O₃ (at O250, which was bonded to three Al)", "note": "A cell of twice the area moves HSE06's energy of charge 0 by -0.17 eV, so the values aren't converged to better than that.", "HSE06": 4.75, "HISS": 4.87, "r²SCAN": 5.36}, {"member": "4.3 Å into the amorphous Al₂O₃ from interface 2, the C face, (000-1), of 4H-SiC under Al₂O₃ (at O212, which was bonded to three Al)", "note": "A cell of twice the area moves HSE06's energy of charge +2 by -0.22 eV, so the values aren't converged to better than that.", "HSE06": 3.97, "HISS": 4.09, "r²SCAN": 4.6}, {"member": "3.1 Å into the amorphous Al₂O₃ from interface 2, the C face, (000-1), of 4H-SiC under Al₂O₃ (at O282, which was bonded to three Al)", "note": "In r²SCAN charge 0 lies 1.83 eV lower, by its relaxation alone, once the defect has moved to a site nearby, which isn't counted here.", "HSE06": 3.93, "HISS": 3.98, "r²SCAN": 4.57}, {"member": "2.2 Å into the amorphous Al₂O₃ from interface 2, the C face, (000-1), of 4H-SiC under Al₂O₃ (at O178, which was bonded to three Al)", "note": "In HSE06 these atoms have left their sites in the clean stack, by up to 1.7 Å: in charge +2 and +1, Al183. The energies and levels of such a charge include that rearrangement. In a cell of twice the area, charge +2 relaxed to other bonds, which is part of its change there.", "HSE06": 4.25, "HISS": 4.34, "r²SCAN": 4.95}, {"member": "1.8 Å into the amorphous Al₂O₃ from interface 2, the C face, (000-1), of 4H-SiC under Al₂O₃ (at O206, which was bonded to three Al)", "note": "In HSE06 these atoms have left their sites in the clean stack, by up to 1.5 Å: in charge +2, Al246. The energies and levels of such a charge include that rearrangement. In charge +2 the atoms ended in different forms in HSE06 and r²SCAN, so part of their difference is one of structure. A cell of twice the area moves HSE06's energy of charge +2 by -0.19 eV and −2 by -0.17 eV, so the values aren't converged to better than that. In a cell of twice the area, charge +2 relaxed to other bonds, which is part of its change there.", "HSE06": 4.91, "HISS": 4.92, "r²SCAN": 5.64}, {"member": "0.5 Å into the amorphous Al₂O₃ from interface 2, the C face, (000-1), of 4H-SiC under Al₂O₃ (at O166, which was bonded to one Al and one C)", "note": "In HSE06's charge −1 the stack has rebonded well beyond the defect, and an atom over 5 Å away has moved by over 1 Å. Its energy and levels include that rearrangement. A cell of twice the area moves HSE06's energy of charge −1 by -0.20 eV and −2 by -0.19 eV, so the values aren't converged to better than that.", "HSE06": 2.48, "HISS": 2.35, "r²SCAN": 2.96}], "agreement": {"margin": 0.05, "all methods": {"on_each_member's_sign": {"agree": 6, "disagree": 0}, "on_each_pair's_order": {"agree": 13, "disagree": 0, "too_close_to_tell": 2}}, "HISS against HSE06": {"on_each_member's_sign": {"agree": 6, "disagree": 0}, "on_each_pair's_order": {"agree": 13, "disagree": 0, "too_close_to_tell": 2}, "mean_difference": 0.0433, "mean_absolute_difference_as_percent_of_the_mean_size": 2.1, "mean_absolute_difference_in_changes_between_members_as_percent_of_their_mean_size": 10.9}, "r²SCAN against HSE06": {"on_each_member's_sign": {"agree": 6, "disagree": 0}, "on_each_pair's_order": {"agree": 14, "disagree": 0, "too_close_to_tell": 1}, "mean_difference": 0.632, "mean_absolute_difference_as_percent_of_the_mean_size": 15.6, "mean_absolute_difference_in_changes_between_members_as_percent_of_their_mean_size": 10.3}}}, {"quantity": "the formation energy of charge 0, in eV, with atoms exchanged with their elements", "methods_and_checks": ["Plane-wave PAW DFT, with waves that fade out about a cutoff of 510 eV and end at 561, the one k-point (¼, ¼, ¼) and 0.01 eV of Gaussian smearing. The meta-GGA r²SCAN and the screened hybrid HSE06 each relaxed all the atoms, at a fixed lattice. Each cell is a periodic stack of 200 to 350 atoms or so, and a charge's images are corrected for in a model of layered dielectrics. Each charge has the lowest form that a search found near that site with the charge kept at the defect. Where a level lies outside the stack's gap, one of its charges is only metastable, and may lie several eV over a form that gives its carrier to the bands. A layer's band edges are calculated apart, in the same functional on a k-mesh, and lined up by the potential at its inner atoms. They are the bulk material's, and lack a thin layer's confinement, though a monolayer's are those of the lone sheet. A crystal's have r²SCAN's shift from spin–orbit coupling, which nothing else has, and a glass's lie in the tails of its bands. Against 10 measured levels of dangling bonds at Si and SiC under SiO₂, HSE06 was 0.58 eV off on average (28% of the gap). That failed our check, as it did no better between like cases than predicting no change. On Si its +1/0 levels were on average 0.31 eV too low (28%), and its 0/−1 levels 0.13 eV too high (12%). On SiC those of a C adatom over a second-layer C, which may not be the measured centre, were 2.01 eV too high (62%). On the hollow site, which was tried afterwards, its +1/0 level was 0.43 eV too low (13%), and its 0/−1 level 0.92 eV too high (28%). Against 46 measured levels of main-group defects in bulk crystals, placed in the middle of such stacks' channels, HSE06 gave a value for 43, and was 0.13 eV off on average (7% of the gap). That missed our marks, but beat predicting no change between like cases. Against 24 measured levels of transition metals placed likewise, HSE06 was 0.18 eV off on average (13% of the gap). That passed our check. Against 9 measured levels in insulators, which are less surely assigned, HSE06 gave a value for 7, and was 0.54 eV off on average (8% of the insulator's calculated gap), mostly too low. That missed our marks, but beat predicting no change between like cases. Against 36 measured valence offsets at insulators, HSE06 was 0.73 eV off on average (36% of their size), mostly too low. That missed our marks, but beat predicting no change between like cases. HSE06's isotropic hyperfine couplings were a median of 22% from 9 measured ones. That missed our marks, but beat predicting no change between like cases. On Al₂O₃ on 4H-SiC(0001): The disorder of so small a cell leaves a built-in field of about 0.9 V/nm in the film, in HSE06, which shifts its levels with depth. No vacancy was annealed. An ionic glass can close up around an ionised one, so charge +2 may reach lower forms, which would raise its levels. In two bulk cells of amorphous IGZO, anneals gained 0.5 to 0.9 eV, though much of that may have been the glass's own ageing."], "members": [{"member": "5.3 Å into the amorphous Al₂O₃ from interface 2, the C face, (000-1), of 4H-SiC under Al₂O₃ (at O250, which was bonded to three Al)", "note": "A cell of twice the area moves HSE06's energy of charge 0 by -0.17 eV, so the values aren't converged to better than that.", "HSE06": 6.47, "HISS": 6.95, "r²SCAN": 6.75}, {"member": "4.3 Å into the amorphous Al₂O₃ from interface 2, the C face, (000-1), of 4H-SiC under Al₂O₃ (at O212, which was bonded to three Al)", "note": "A cell of twice the area moves HSE06's energy of charge +2 by -0.22 eV, so the values aren't converged to better than that.", "HSE06": 5.44, "HISS": 5.98, "r²SCAN": 5.74}, {"member": "3.1 Å into the amorphous Al₂O₃ from interface 2, the C face, (000-1), of 4H-SiC under Al₂O₃ (at O282, which was bonded to three Al)", "note": "In r²SCAN charge 0 lies 1.83 eV lower, by its relaxation alone, once the defect has moved to a site nearby, which isn't counted here.", "HSE06": 5.46, "HISS": 5.95, "r²SCAN": 5.78}, {"member": "2.2 Å into the amorphous Al₂O₃ from interface 2, the C face, (000-1), of 4H-SiC under Al₂O₃ (at O178, which was bonded to three Al)", "note": "In HSE06 these atoms have left their sites in the clean stack, by up to 1.7 Å: in charge +2 and +1, Al183. The energies and levels of such a charge include that rearrangement. In a cell of twice the area, charge +2 relaxed to other bonds, which is part of its change there.", "HSE06": 5.98, "HISS": 6.5, "r²SCAN": 6.32}, {"member": "1.8 Å into the amorphous Al₂O₃ from interface 2, the C face, (000-1), of 4H-SiC under Al₂O₃ (at O206, which was bonded to three Al)", "note": "In HSE06 these atoms have left their sites in the clean stack, by up to 1.5 Å: in charge +2, Al246. The energies and levels of such a charge include that rearrangement. In charge +2 the atoms ended in different forms in HSE06 and r²SCAN, so part of their difference is one of structure. A cell of twice the area moves HSE06's energy of charge +2 by -0.19 eV and −2 by -0.17 eV, so the values aren't converged to better than that. In a cell of twice the area, charge +2 relaxed to other bonds, which is part of its change there.", "HSE06": 6.09, "HISS": 6.61, "r²SCAN": 6.38}, {"member": "0.5 Å into the amorphous Al₂O₃ from interface 2, the C face, (000-1), of 4H-SiC under Al₂O₃ (at O166, which was bonded to one Al and one C)", "note": "In HSE06's charge −1 the stack has rebonded well beyond the defect, and an atom over 5 Å away has moved by over 1 Å. Its energy and levels include that rearrangement. A cell of twice the area moves HSE06's energy of charge −1 by -0.20 eV and −2 by -0.19 eV, so the values aren't converged to better than that.", "HSE06": 2.51, "HISS": 2.81, "r²SCAN": 2.69}], "agreement": {"margin": 0.05, "all methods": {"on_each_member's_sign": {"agree": 6, "disagree": 0}, "on_each_pair's_order": {"agree": 14, "disagree": 0, "too_close_to_tell": 1}}, "HISS against HSE06": {"on_each_member's_sign": {"agree": 6, "disagree": 0}, "on_each_pair's_order": {"agree": 14, "disagree": 0, "too_close_to_tell": 1}, "mean_difference": 0.475, "mean_absolute_difference_as_percent_of_the_mean_size": 8.9, "mean_absolute_difference_in_changes_between_members_as_percent_of_their_mean_size": 6.1}, "r²SCAN against HSE06": {"on_each_member's_sign": {"agree": 6, "disagree": 0}, "on_each_pair's_order": {"agree": 14, "disagree": 0, "too_close_to_tell": 1}, "mean_difference": 0.285, "mean_absolute_difference_as_percent_of_the_mean_size": 5.4, "mean_absolute_difference_in_changes_between_members_as_percent_of_their_mean_size": 4.2}}}]}